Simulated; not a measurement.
{"formula": "CaO", "space_group": "Fm-3m", "property": "the elastic constants, and the bulk, shear and Young's moduli", "method": {"name": "small strains, starting from the crystal as relaxed in vdW-DF-cx", "program": "VASP 6.6.1", "run_in": "vdW-DF-cx", "as_run": ["VASP strained the relaxed crystal, in vdW-DF-cx."], "in_general": "The cell is strained slightly along each independent direction, its atoms are relaxed, and the elastic constants are read from the stresses, in the ground state's own method and magnetic order. The moduli are Hill's means for a dense polycrystal at 0 K. They say how a perfect crystal gives at first, and nothing of when it yields or breaks. Our DFT code, VASP or ABINIT gives the forces and stresses, and our own scripts fit the constants to them. Outside our DFT code they also relax the atoms, and they correct VASP's stress for its cutoff."}, "notes": ["VASP strained the relaxed crystal, in vdW-DF-cx."], "values": {"bulk_modulus_in_GPa": 114, "shear_modulus_in_GPa": 81, "Young's_modulus_in_GPa": 196}, "structure": {"cell": {"a": 4.774}, "sites": [["Ca", "4a", 0, 0, 0], ["O", "4b", 0.5, 0.5, 0.5]], "relaxed_in": "vdW-DF-cx", "starting_structure": "a measured one from the Crystallography Open Database"}, "notes_on_the_results": {"notes": ["Elastic constants in GPa (atoms relaxed under strains of about 1%): C₁₁ = 231, C₁₂ = 55.5, C₄₄ = 76.3.", "A polycrystal, by Hill's mean: bulk modulus 114 GPa, shear modulus 80.8 GPa, Young's modulus 196 GPa, Poisson's ratio 0.21."]}, "run_times": {"this_calculation": ["The learned potential PET-OMat, finite-difference Hessian to precondition DFT's relaxation, 2 runs (2 atoms): 1 s each on 4 vCPUs (AMD EPYC).", "VASP, vdW-DF-cx relaxation in a fixed cell for the elastic constants, 2 runs (2 atoms, 9×9×9 k-mesh, 1 step): 13 to 17 s each on 16 vCPUs (AMD EPYC).", "Together these used 8.1 vCPU-minutes."]}}